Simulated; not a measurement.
{"material": "amorphous Ta₆₅Al₃₅ oxide", "nominal_atomic_percent": {"Al": 11.11, "O": 68.25, "Ta": 20.63}, "how_its_cells_were_made": "The learned potential PET-MAD-S 1.6 cooled 6 melts of about 101 atoms (starting temperature 4200 to 4400 K) at 93 to 98 K/ps, with its pressure corrected to DFT's, to 45% of their starting temperature, and then to 300 K in a few ps. VASP, in r²SCAN+rVV10 without spin, then relaxed each glass's atoms and volume at 0 K. Springs kept the hot anions from pairing. So fast a quench leaves more disorder than a real glass has, and the composition may really crystallise or unmix.", "cell": "Number 3 of 6. One cell's values scatter about the glass's.", "atoms_in_the_cell": {"Al": 11, "O": 69, "Ta": 21}, "structure": {"method": "A learned potential's quench, last relaxed in r²SCAN+rVV10 by our DFT code.", "cubic_cell_side_angstrom": 10.916, "positions_angstrom": {"Al": [[4.91, 5.56, 10.27], [8.58, 6.38, 3.02], [6.41, 8.09, 4.49], [7.47, 4.17, 0.73], [9.57, 3.96, 6.33], [1.1, 10.76, 9.75], [0.23, 5.62, 4.67], [7.18, 4.96, 5.15], [8.04, 0.93, 0.84], [8.15, 7.1, 8.87], [2.91, 10.59, 4.35]], "O": [[10.26, 6.13, 3.28], [1.83, 10.0, 0.24], [8.08, 4.92, 2.15], [4.4, 8.61, 7.86], [3.26, 10.85, 2.51], [5.15, 0.11, 8.4], [9.35, 1.56, 10.74], [9.54, 3.29, 8.16], [0.88, 1.61, 9.58], [1.23, 4.22, 4.28], [3.76, 5.41, 3.92], [7.87, 4.37, 6.77], [6.31, 3.93, 3.9], [7.38, 6.57, 4.39], [7.59, 2.6, 1.52], [1.1, 6.73, 10.24], [9.41, 8.47, 4.16], [10.57, 2.6, 5.76], [10.56, 8.86, 6.69], [3.38, 3.89, 6.09], [7.09, 9.67, 3.94], [8.7, 0.65, 2.54], [5.81, 0.9, 2.82], [1.46, 3.92, 1.61], [1.88, 1.21, 4.41], [8.8, 4.27, 4.63], [7.94, 9.96, 0.88], [4.28, 5.91, 8.63], [0.33, 4.44, 10.35], [2.27, 6.77, 2.12], [1.42, 4.28, 8.13], [1.26, 7.13, 4.81], [7.74, 1.75, 4.59], [10.66, 10.7, 4.67], [10.65, 5.36, 6.36], [9.58, 6.12, 8.62], [4.77, 7.93, 3.75], [8.27, 7.35, 10.56], [10.28, 2.74, 3.05], [10.32, 0.49, 7.35], [3.5, 7.17, 5.99], [8.64, 4.08, 10.31], [8.21, 8.42, 7.75], [3.37, 5.11, 0.08], [5.55, 5.25, 5.96], [6.84, 5.98, 8.46], [4.53, 10.48, 4.93], [2.04, 1.48, 7.05], [7.85, 7.83, 2.17], [3.46, 2.86, 3.19], [3.95, 1.2, 10.88], [5.6, 6.76, 0.43], [0.97, 1.22, 1.85], [10.49, 9.85, 9.62], [10.52, 9.53, 2.05], [1.5, 7.27, 7.79], [6.18, 8.05, 6.32], [2.04, 9.84, 5.88], [6.7, 2.55, 8.56], [1.84, 9.24, 3.57], [5.3, 9.45, 1.08], [7.85, 10.69, 8.65], [6.36, 8.72, 9.54], [6.89, 10.66, 6.35], [5.15, 2.07, 5.41], [6.16, 4.29, 10.42], [2.11, 10.03, 8.55], [4.07, 2.88, 8.83], [6.4, 0.94, 0.06]], "Ta": [[1.76, 5.57, 0.72], [4.79, 0.25, 1.42], [6.8, 8.19, 0.46], [2.73, 3.1, 7.58], [6.16, 0.55, 4.79], [1.38, 2.81, 3.1], [6.37, 9.54, 7.82], [10.36, 2.81, 9.84], [2.59, 8.76, 7.36], [5.31, 1.53, 9.52], [4.53, 3.64, 4.48], [9.46, 9.93, 8.12], [0.14, 8.81, 4.91], [8.45, 2.89, 3.27], [7.6, 4.15, 8.69], [8.68, 9.68, 2.67], [4.98, 6.63, 7.06], [0.51, 1.04, 5.9], [3.11, 7.09, 3.87], [1.31, 10.35, 1.93], [0.48, 5.89, 8.62]]}}, "density": {"method": "The volume that VASP's r²SCAN+rVV10 gave after the learned potential's quench.", "known_error": "It was 4% from the measured density (root mean square) in 45 oxide glasses and dense films.", "g_per_cm3": 6.64}, "thermal_conductivity": {"method": "Calculated by the harmonic theory of Allen and Feldman, in r²SCAN+rVV10 without spin, by our plane-wave PAW DFT code. That relaxed the cell's atoms again at its volume, to 0.003 eV/Å, and found its force constants by perturbation theory, at 500 eV and Γ. They were interpolated to 4×4×4 wavevectors, with the long-ranged forces of the Born charges. A mode's diffusivity sums its couplings to the others by the heat flux, and we gave that sum's delta function a Gaussian's standard deviation of 1.2 meV, which is four spacings of the lower half of the modes. The modes have Bose–Einstein statistics, and the structure is frozen at every temperature. Anharmonicity, the long free paths of sound waves, any electrons' heat and a film's interfaces are left out.", "known_error": "It usually reads low, and it failed its check on films. For about 55 bulk oxide glasses at room temperature, it gave a median 0.8 of the measured value, and 0.65 to 1.1 for eight in ten. About a quarter of those were measured as diffusivities, which we multiplied by our own heat capacities. For 19 oxide and nitride films the median was 0.8 too, but that range was 0.5 to 1.6, and it predicted the changes between one laboratory's films no better than assuming none. In–Zn and In–Ga–Zn oxides read 0.45 to 0.75, and no oxide of Hf or Zr could be checked. Other temperatures are nearly unchecked, and the cold values can be much lower still, as Si₃N₄'s was at 100 K.", "at_300_k_w_per_m_k": 0.719, "along_x_y_and_z_at_300_k_w_per_m_k": [0.694, 0.693, 0.771], "by_temperature_w_per_m_k": {"100 K": 0.356, "150 K": 0.49, "200 K": 0.589, "250 K": 0.663, "300 K": 0.719, "400 K": 0.794, "500 K": 0.839, "600 K": 0.867}}, "dielectric_response": {"method": "Perturbation theory in r²SCAN+rVV10 by our DFT code, on a shifted 2×2×2 mesh, with the ions' part from the harmonic modes at Γ. One soft mode can dominate that part in a cell.", "known_error": "These weren't themselves checked against measurements. In 356 oxide cells both constants were a median 2% above those of a method in VASP, whose static constant erred by about 25% against measured oxides. That one was 1.6 to 1.8 times too high for five of nine films with much La or Zr, and only 0.4 to 0.6 of the four highest measured constants, those of Nb₂O₅, SrTa₂O₆, LaLuO₃ and a bismuth borate.", "electronic_dielectric_constant": 3.89, "static_dielectric_constant": 16.5, "mean_born_charges_e": {"Al": 3.16, "O": -2.27, "Ta": 5.8}}, "run_times": ["r²SCAN+rVV10 relaxation, perturbation theory with a field and Allen–Feldman sums in our DFT code (101 atoms): 517 s on 16 vCPUs (AMD EPYC)."]}